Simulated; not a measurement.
{"formula": "InTiS2", "space_group": "C2/m", "property": "Bader charges", "method": {"name": "r²SCAN, with Bader's analysis of the density", "program": "our DFT code", "known_error": "In our tests on over 100 crystals, our DFT code's and VASP's mean charges of an element differed by 0.01 e in the median, and by about 0.3 e at most, in perchlorates, where our DFT code's match a calculation with all the electrons."}, "notes": ["A Bader charge is not an oxidation state: in a salt it's usually smaller, and in an alloy it also counts how the atoms share the space.", "Our own script averages the atoms' charges, and gives any maximum of the density on a bond between two like atoms of a non-metal or metalloid to those atoms.", "Electrons between the atoms, as in an electride, count as an atom's unless the density has a maximum there."], "caution": "The crystal's structure or ground state is in some doubt; see the notes after the results.", "values": {"mean_charges_e": {"In": 0.44, "Ti": 1.78, "S": -1.11}, "mean_basin_volumes_Å3": {"In": 26.6, "Ti": 8.9, "S": 23.7}}, "structure": {"cell": {"a": 5.887, "b": 3.416, "c": 8.436, "beta": 101.93}, "sites": [["In", "2a", 0, 0, 0], ["Ti", "2c", 0, 0, 0.5], ["S", "4i", 0.3847, 0, 0.6742]], "relaxed_in": "r²SCAN", "starting_structure": "a calculated one from the Alexandria database"}, "ground_state": {"method": "r²SCAN", "program": "our DFT code", "energy_above_hull_meV_per_atom": 43, "magnetic_order": "none"}, "notes_on_the_results": {"notes": ["The remaining notes are on the crystal's structure and ground state.", "Another structure of this formula, one from Alexandria in space group R-3m, lies 24 meV per atom below the crystal."]}, "run_times": {"this_property": ["Our DFT code, r²SCAN single point with Bader charges (4 atoms, 2,592 k-points): 17 s on 16 vCPUs (Intel Xeon)."]}}